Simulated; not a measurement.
{"series": "Cu adatoms on Ni(111), under strain", "what_changes": "the biaxial strain", "about": "These values are gathered from the members' own records, and the series may have further members that aren't given here. A pair of members is compared in the methods that have both. The methods disagree on it if two put it in opposite orders, each by more than any stated margin, and it's otherwise too close to tell if one is within that margin. Signs are counted likewise. A percentage is null where the mean size is within the margin. Agreement between methods doesn't show that they're right.", "quantities": [{"quantity": "barrier for hopping, in the easiest direction, in eV", "methods_and_checks": [{"for": ["3% of biaxial compression", "1.5% of biaxial compression", "1.5% of biaxial tension", "3% of biaxial tension"], "about": "Plane-wave PAW in the DFT code. Sites and paths were searched on a learned potential that was corrected to each member's first method, and were converged in every semilocal one, while any hybrid's values are single points. A barrier for hopping is the highest saddle on the lowest route that was found from the adatom's lowest site to a copy of it, less that site's energy. On flat faces, mostly of metals, r²SCAN+rVV10's barriers have a median error of 26% against 87 measurements, which misses our mark of 20%. No strained, capped, alloyed or partly covered metal was among them."}, {"for": ["no strain"], "about": "Plane-wave PAW in the DFT code. Sites and paths were searched on a learned potential that was corrected to each member's first method, and were converged in every semilocal one, while any hybrid's values are single points. A barrier for hopping is the highest saddle on the lowest route that was found from the adatom's lowest site to a copy of it, less that site's energy. On flat faces, mostly of metals, r²SCAN+rVV10's barriers have a median error of 26% against 87 measurements, which misses our mark of 20%."}], "members": [{"member": "3% of biaxial compression", "RPBE": 0.05, "r²SCAN+rVV10": 0.064}, {"member": "1.5% of biaxial compression", "RPBE": 0.059, "r²SCAN+rVV10": 0.075}, {"member": "no strain", "RPBE": 0.065, "r²SCAN+rVV10": 0.085}, {"member": "1.5% of biaxial tension", "RPBE": 0.069, "r²SCAN+rVV10": 0.093}, {"member": "3% of biaxial tension", "RPBE": 0.072, "r²SCAN+rVV10": 0.101}], "agreement": {"margin": 0.02, "r²SCAN+rVV10 against RPBE": {"on_each_member's_sign": {"agree": 5, "disagree": 0}, "on_each_pair's_order": {"agree": 1, "disagree": 0, "too_close_to_tell": 9}, "mean_difference": 0.0206, "mean_absolute_difference_as_percent_of_the_mean_size": 32.7, "mean_absolute_difference_in_changes_between_members_as_percent_of_their_mean_size": null}}}, {"quantity": "adsorption energy, in eV", "methods_and_checks": ["Plane-wave PAW in the DFT code. Sites and paths were searched on a learned potential that was corrected to each member's first method, and were converged in every semilocal one, while any hybrid's values are single points. An adsorption energy is from the clean slab and the free atom, and is negative where the atom binds. Against 26 measured adsorption energies of metal atoms, nearly all on metals, r²SCAN+rVV10's median error is 26% (0.53 eV; always guessing the measured median gives 15%), and it binds too strongly in 21. That misses our mark of 10%."], "members": [{"member": "3% of biaxial compression", "RPBE": -2.52, "r²SCAN+rVV10": -3.31}, {"member": "1.5% of biaxial compression", "RPBE": -2.524, "r²SCAN+rVV10": -3.334}, {"member": "no strain", "RPBE": -2.529, "r²SCAN+rVV10": -3.356}, {"member": "1.5% of biaxial tension", "RPBE": -2.537, "r²SCAN+rVV10": -3.36}, {"member": "3% of biaxial tension", "RPBE": -2.543, "r²SCAN+rVV10": -3.343}], "agreement": {"margin": 0.02, "r²SCAN+rVV10 against RPBE": {"on_each_member's_sign": {"agree": 5, "disagree": 0}, "on_each_pair's_order": {"agree": 1, "disagree": 0, "too_close_to_tell": 9}, "mean_difference": -0.81, "mean_absolute_difference_as_percent_of_the_mean_size": 32.0, "mean_absolute_difference_in_changes_between_members_as_percent_of_their_mean_size": null}}}]}